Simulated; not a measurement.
{"formula": "Zr2TiAuN", "space_group": "P4/mmm", "property": "altermagnetism and spin splitting", "method": {"name": "r²SCAN", "program": "dft", "known_error": "Its classing of a given order agreed with a second analysis for all 137 antiferromagnets in our tests, so it is as sure as the calculated order and structure."}, "notes": ["The values leave out spin–orbit coupling.", "The remaining notes are on the crystal's structure and ground state.", "r²SCAN can give a metal moments that are too large, or that the real one lacks, and can choose the wrong order."], "structure": {"cell": {"a": 4.478, "c": 4.094}, "sites": [["Zr", "2e", 0, 0.5, 0.5], ["Ti", "1a", 0, 0, 0], ["Au", "1c", 0.5, 0.5, 0], ["N", "1b", 0, 0, 0.5]], "relaxed_in": "r²SCAN", "starting_structure": "a calculated one from the Alexandria database"}, "values": {"is_altermagnet": false, "largest_spin_moment_within_a_sphere_μB": 0.49}, "ground_state": {"method": "r²SCAN", "program": "dft", "energy_above_hull_meV_per_atom": 35, "magnetic_order": "antiferromagnetic"}, "notes_on_the_results": {"notes": ["In the calculated order, spins are parallel out to 4.09 Å, and opposed in half of the Ti–Ti pairs at 4.48 Å and in half at 6.07 Å. The real crystal's pattern can be another.", "It isn't an altermagnet, since a translation takes one spin's atoms to the other's, which makes the two spins' bands the same at every k-point. None of the orders that were searched is one."]}}